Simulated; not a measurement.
{"formula": "TlBa4SbO8", "space_group": "Cmmm", "property": "spin–orbit splittings at the band edges", "method": {"name": "r²SCAN with spin–orbit coupling", "program": "dft", "known_error": "In our tests on 11 semiconductors with no atom heavier than tellurium, r²SCAN's split-off energies were typically 5% under the measured ones (in Carrier and Wei, arXiv:cond-mat/0403409), while its gaps are usually too narrow, and its spin splittings have had only one test against measurement (Sakano et al., arXiv:1205.3005)."}, "notes": ["The bands, and so the gap, were made self-consistent with spin–orbit coupling, with no atom moved.", "The crystal has an inversion, which with time reversal keeps every level twofold, so no band's spins are split.", "Coordinates of k are in the reciprocal axes of the conventional cell.", "The remaining notes are on the crystal's structure and ground state.", "The gap in r²SCAN is typically 20 to 30% too narrow, by our tests."], "values": {"r²SCAN_gap_without_the_coupling_eV": 2.51, "r²SCAN_gap_with_the_coupling_eV": 2.5, "valence_top_at": "near k = (0.57, 0, 0.49)", "conduction_bottom_at": "Γ", "valence_spin_splitting_meV": 0, "valence_spin_splitting_coefficient_α_eV_Å": 0, "conduction_spin_splitting_meV": 0, "conduction_spin_splitting_coefficient_α_eV_Å": 0}, "structure": {"cell": {"a": 6.05, "b": 13.126, "c": 6.068}, "sites": [["Tl", "2a", 0, 0, 0], ["Ba", "4i", 0, 0.3567, 0], ["Ba", "4j", 0, 0.1448, 0.5], ["Sb", "2c", 0.5, 0, 0.5], ["O", "4i", 0, 0.1628, 0], ["O", "4j", 0, 0.3454, 0.5], ["O", "8o", 0.268, 0, 0.27]], "relaxed_in": "r²SCAN", "starting_structure": "a calculated one, made by putting other elements into a structure from the Materials Project or the Crystallography Open Database and relaxing it with the learned potential PET-OMat"}, "ground_state": {"method": "r²SCAN", "program": "dft", "energy_above_hull_meV_per_atom": 0, "magnetic_order": "none"}, "notes_on_the_results": {"notes": ["Without the coupling, neither edge is a threefold level that lies clear of the other bands, so no split-off energy is given."]}, "run_times": {"this_property": ["r²SCAN+SOC single point with band energies (14 atoms, 36 k-points, with a search for the band edges over many further k-points): 22 s on 16 vCPUs (Intel Xeon)."]}}